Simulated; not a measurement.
{"formula": "KIn3Cr2O8(OH)6", "space_group": "R-3m", "property": "phonon spectrum", "method": {"name": "harmonic phonons by finite displacements in r²SCAN", "program": "The DFT code for the forces and phonopy 4.13 for the interpolation, with our own scripts for the force constants and sums", "known_error": "In our tests of r²SCAN on insulators without moments, the highest optical frequency at Γ, without any longitudinal shift, was typically 1.3% from the measured one (91 crystals) and the entropy at 298 K 1.2% (62), with nine in ten within about 6 and 4%, but one soft polar mode was 30% too low."}, "notes": ["The force constants are from frozen waves at 4 distinct wavevectors, on a superlattice that is at least 14 Å across.", "The LO–TO splitting is from Born charges and ε∞ found by perturbation theory with r²SCAN.", "The optical frequencies at Γ are without the shift of the longitudinal modes.", "The sums over the modes are given whether or not the crystal survives to each temperature, and leave out anharmonicity and thermal expansion.", "An instability between the calculated wavevectors could be missed, as could a weak one to a uniform strain.", "The Debye temperature is that of a Debye spectrum with the same mean frequency, and can lie far from the usual one, which rests on the sound waves.", "The dispersion's lines are in the reciprocal axes of the conventional cell, and run from Γ up to the wave that doubles the primitive cell. A point with * is interpolated, which is least sure for the lowest branches, and can make a real mode imaginary. At ζ = 0 the longitudinal modes have their shift for that direction.", "Wavevectors q are in the reciprocal axes of the conventional cell.", "The remaining notes are on the crystal's structure and ground state.", "In a chromate or an alkali metal's vanadate, the gap in r²SCAN can be too wide, as four were by 15 to 23% in our tests."], "values": {"has_imaginary_modes": false, "highest_frequency_cm-1": 3628, "optical_frequencies_at_gamma_cm-1": [67, 67, 70, 97, 97, 98, 98, 103, 110, 110, 134, 136, 136, 148, 164, 164, 189, 189, 190, 194, 194, 194, 222, 222, 223, 236, 251, 313, 313, 357, 357, 368, 368, 369, 386, 386, 392, 399, 399, 407, 414, 414, 424, 433, 521, 521, 524, 527, 527, 540, 555, 555, 611, 611, 688, 898, 898, 905, 905, 915, 915, 943, 958, 979, 1025, 1039, 1039, 1051, 1051, 3590, 3590, 3592, 3592, 3606, 3608], "highest_longitudinal_frequency_at_gamma_cm-1": 3623, "frequencies_at_zone_boundary_cm-1": {"q = (1/2, 0, 1/2)": [39, 53, 57, 62, 83, 86, 92, 100, 104, 104, 105, 106, 112, 119, 130, 142, 142, 163, 170, 175, 185, 194, 195, 200, 207, 219, 228, 229, 235, 241, 319, 339, 353, 358, 360, 366, 368, 374, 378, 394, 403, 412, 413, 415, 424, 427, 458, 476, 514, 525, 533, 540, 541, 561, 566, 609, 619, 678, 900, 903, 909, 915, 918, 931, 955, 961, 998, 1017, 1040, 1042, 1044, 1056, 3590, 3592, 3592, 3598, 3610, 3610], "q = (0, 1/2, 1)": [47, 51, 57, 80, 81, 91, 97, 97, 101, 101, 102, 106, 112, 117, 131, 132, 159, 170, 170, 170, 180, 191, 193, 205, 208, 218, 222, 230, 238, 242, 318, 332, 353, 360, 362, 367, 367, 369, 378, 387, 404, 410, 416, 420, 423, 423, 459, 476, 517, 526, 537, 544, 548, 556, 559, 610, 620, 677, 886, 897, 914, 917, 921, 933, 945, 976, 998, 1019, 1037, 1042, 1043, 1055, 3590, 3592, 3592, 3596, 3614, 3614], "q = (0, 0, 3/2)": [50, 50, 55, 67, 80, 80, 82, 82, 93, 93, 102, 102, 115, 131, 139, 139, 155, 165, 165, 188, 190, 190, 194, 194, 209, 224, 224, 226, 242, 258, 309, 309, 361, 361, 371, 371, 372, 372, 372, 388, 400, 400, 407, 418, 421, 429, 429, 521, 521, 532, 532, 540, 543, 543, 574, 608, 608, 686, 892, 892, 916, 916, 916, 916, 942, 980, 1007, 1025, 1042, 1042, 1049, 1049, 3590, 3590, 3592, 3592, 3611, 3628]}, "dispersion_cm-1": {"(ζ, 0, 0)": {"ζ = 0": [0, 0, 0, 67, 70, 70, 97, 97, 98, 103, 105, 111, 116, 134, 136, 140, 148, 164, 164, 189, 190, 194, 194, 194, 200, 221, 223, 230, 236, 251, 313, 313, 357, 357, 368, 368, 369, 386, 392, 397, 399, 399, 407, 414, 418, 424, 433, 521, 524, 527, 527, 540, 548, 555, 555, 611, 613, 688, 898, 905, 905, 915, 915, 943, 950, 958, 979, 1025, 1039, 1049, 1051, 1051, 3590, 3590, 3592, 3603, 3606, 3608], "ζ = 3/4*": [46, 51, 63, 71, 73, 79, 89, 92, 96, 99, 102, 103, 112, 125, 137, 138, 155, 164, 167, 180, 187, 190, 195, 201, 207, 221, 221, 225, 244, 250, 313, 322, 357, 359, 366, 367, 369, 373, 378, 389, 401, 407, 420, 421, 422, 423, 426, 507, 521, 528, 531, 536, 548, 557, 563, 609, 615, 682, 894, 895, 911, 915, 917, 928, 945, 986, 988, 1026, 1035, 1043, 1048, 1052, 3590, 3591, 3592, 3594, 3610, 3621], "ζ = 3/2": [47, 51, 57, 80, 81, 91, 97, 97, 101, 101, 102, 106, 112, 117, 131, 132, 159, 170, 170, 170, 180, 191, 193, 205, 208, 218, 222, 230, 238, 242, 318, 332, 353, 360, 362, 367, 367, 369, 378, 387, 404, 410, 416, 420, 423, 423, 459, 476, 517, 526, 537, 544, 548, 556, 559, 610, 620, 677, 886, 897, 914, 917, 921, 933, 945, 976, 998, 1019, 1037, 1042, 1043, 1055, 3590, 3592, 3592, 3596, 3614, 3614]}, "(ζ, ζ, 0)": {"ζ = 0": [0, 0, 0, 67, 70, 70, 97, 97, 98, 103, 105, 111, 116, 134, 136, 140, 148, 164, 164, 189, 190, 194, 194, 194, 200, 221, 223, 230, 236, 251, 313, 313, 357, 357, 368, 368, 369, 386, 392, 397, 399, 399, 407, 414, 418, 424, 433, 521, 524, 527, 527, 540, 548, 555, 555, 611, 613, 688, 898, 905, 905, 915, 915, 943, 950, 958, 979, 1025, 1039, 1049, 1051, 1051, 3590, 3590, 3592, 3603, 3606, 3608], "ζ = 1/3*": [52, 58, 64, 71, 76, 88, 89, 97, 100, 101, 106, 114, 114, 115, 121, 140, 157, 158, 173, 178, 182, 192, 193, 200, 210, 220, 224, 232, 236, 238, 316, 348, 349, 358, 361, 365, 368, 376, 377, 385, 404, 412, 413, 418, 423, 425, 476, 476, 493, 523, 539, 540, 553, 557, 564, 615, 615, 676, 894, 900, 910, 916, 919, 940, 943, 967, 1002, 1022, 1025, 1043, 1051, 1052, 3590, 3591, 3595, 3596, 3610, 3612], "ζ = 1/2": [47, 51, 57, 80, 81, 91, 97, 97, 101, 101, 102, 106, 112, 117, 131, 132, 159, 170, 170, 170, 180, 191, 193, 205, 208, 218, 222, 230, 238, 242, 318, 332, 353, 360, 362, 367, 367, 369, 378, 387, 404, 410, 416, 420, 423, 423, 459, 476, 517, 526, 537, 544, 548, 556, 559, 610, 620, 677, 886, 897, 914, 917, 921, 933, 945, 976, 998, 1019, 1037, 1042, 1043, 1055, 3590, 3592, 3592, 3596, 3614, 3614]}, "(0, 0, ζ)": {"ζ = 0": [0, 0, 0, 67, 67, 70, 97, 97, 98, 98, 103, 111, 111, 134, 136, 136, 149, 164, 164, 189, 189, 194, 194, 194, 201, 221, 221, 236, 243, 268, 313, 313, 357, 357, 368, 368, 369, 386, 386, 397, 399, 399, 407, 414, 414, 427, 433, 521, 521, 527, 527, 540, 555, 555, 573, 611, 611, 688, 898, 898, 905, 905, 915, 917, 958, 979, 1000, 1025, 1039, 1039, 1051, 1051, 3590, 3590, 3592, 3592, 3608, 3623], "ζ = 3/4*": [34, 34, 47, 62, 71, 71, 93, 93, 96, 96, 105, 105, 109, 133, 138, 138, 151, 165, 165, 184, 184, 194, 200, 203, 203, 218, 218, 232, 247, 261, 312, 312, 359, 359, 368, 368, 370, 378, 378, 393, 405, 405, 407, 417, 417, 423, 425, 521, 521, 532, 532, 540, 546, 546, 573, 611, 611, 687, 893, 893, 912, 912, 914, 918, 949, 979, 1004, 1025, 1040, 1040, 1050, 1050, 3590, 3590, 3592, 3592, 3610, 3626], "ζ = 3/2": [50, 50, 55, 67, 80, 80, 82, 82, 93, 93, 102, 102, 115, 131, 139, 139, 155, 165, 165, 188, 190, 190, 194, 194, 209, 224, 224, 226, 242, 258, 309, 309, 361, 361, 371, 371, 372, 372, 372, 388, 400, 400, 407, 418, 421, 429, 429, 521, 521, 532, 532, 540, 543, 543, 574, 608, 608, 686, 892, 892, 916, 916, 916, 916, 942, 980, 1007, 1025, 1042, 1042, 1049, 1049, 3590, 3590, 3592, 3592, 3611, 3628]}}, "density_of_states": {"bin_width_cm-1": 200, "percent_of_modes": [30, 21, 19, 4, 11, 7, 0, 0, 0, 0, 0, 0, 0, 0, 0, 0, 0, 5, 3]}, "mean_frequency_cm-1": 669, "mean_frequency_by_element_cm-1": {"K": 110, "In": 165, "Cr": 447, "O": 427, "H": 1653}, "debye_temperature_of_the_mean_frequency_K": 1283, "widest_gap_cm-1": 2534, "branch_groups": [{"branches": 25, "range_cm-1": [0, 210], "kinetic_energy_percent": {"O": 51, "In": 26, "K": 12}}, {"branches": 5, "range_cm-1": [218, 268], "kinetic_energy_percent": {"O": 65, "In": 24}}, {"branches": 25, "range_cm-1": [309, 574], "kinetic_energy_percent": {"O": 76, "H": 15}}, {"branches": 2, "range_cm-1": [608, 620], "kinetic_energy_percent": {"H": 93}}, {"branches": 1, "range_cm-1": [676, 688], "kinetic_energy_percent": {"H": 91}}, {"branches": 9, "range_cm-1": [886, 1007], "kinetic_energy_percent": {"O": 67, "Cr": 21, "H": 12}}, {"branches": 5, "range_cm-1": [1017, 1056], "kinetic_energy_percent": {"H": 91}}, {"branches": 6, "range_cm-1": [3590, 3628], "kinetic_energy_percent": {"H": 94}}], "zero_point_energy_meV_per_atom": 124.4, "vibrational_free_energy_meV_per_atom": {"50 K": 124, "100 K": 122, "200 K": 113, "298 K": 97, "600 K": 17, "1000 K": -137}, "vibrational_entropy_J_per_K_mol_atoms": {"50 K": 1.8, "100 K": 5.5, "200 K": 12.6, "298 K": 18.4, "600 K": 31.4, "1000 K": 42.3}, "isochoric_heat_capacity_J_per_K_mol_atoms": {"50 K": 3.5, "100 K": 7.5, "200 K": 12.9, "298 K": 16.2, "600 K": 20.5, "1000 K": 22.3}, "isochoric_specific_heat_at_298_K_J_per_g_K": 0.586, "mean_on_site_force_constant_N_per_m": {"K": 33, "In": 285, "Cr": 1000, "O": 319, "H": 268}, "rms_displacement_along_one_axis_at_298_K_Å": {"K": 0.156, "In": 0.091, "Cr": 0.097, "O": 0.123, "H": 0.171}, "rms_displacement_along_one_axis_at_0_K_Å": {"K": 0.068, "In": 0.037, "Cr": 0.043, "O": 0.066, "H": 0.14}, "rms_displacement_by_axis_at_298_K_Å": {"K": {"c": 0.106, "perpendicular to c": 0.176}, "In": {"c": 0.103, "perpendicular to c": 0.085}, "Cr": {"c": 0.081, "perpendicular to c": 0.104}, "O": {"c": 0.119, "perpendicular to c": 0.125}, "H": {"c": 0.204, "perpendicular to c": 0.153}}}, "structure": {"cell": {"a": 7.824, "c": 17.673}, "sites": [["K", "3a", 0, 0, 0], ["In", "9d", 0.5, 0, 0.5], ["Cr", "6c", 0, 0, 0.3169], ["O", "6c", 0, 0, 0.4087], ["O", "18h", 0.1139, 0.8861, 0.7157], ["O", "18h", 0.127, 0.873, 0.1327], ["H", "18h", 0.1385, 0.8615, 0.5519]], "relaxed_in": "r²SCAN", "starting_structure": "a calculated one from the Materials Cloud three-dimensional crystals database, as copied in the data set Massive Atomic Diversity"}, "ground_state": {"method": "r²SCAN", "program": "dft", "energy_above_hull_meV_per_atom": 0, "magnetic_order": "none"}, "notes_on_the_results": {"notes": ["The zone's boundary is listed only where a wave doubles the cell. The softest mode there has 48% of its kinetic energy on In, 30% on O and 20% on K, and moves the atoms mostly perpendicular to c. K moves furthest."]}, "run_times": {"this_property": ["r²SCAN single point (26 atoms, 4×4×4 k-mesh): 20 s on 4 vCPUs (AMD EPYC).", "r²SCAN single point, 79 runs: from 11 s (26 atoms, 4×4×4 k-mesh) to 37 s (52 atoms, 32 k-points) on 16 vCPUs (AMD EPYC), summing to 32 min.", "r²SCAN DFPT permittivity and Born charges with their ground state (26 atoms, 4×4×4 k-mesh, further k-points of its own for the field's response): 14 s on 16 vCPUs (AMD EPYC).", "phonopy, phonon spectrum and thermal properties from given force constants (26 atoms): 4 s on 4 vCPUs (AMD EPYC).", "phonopy, phonon density of states from given force constants (26 atoms): 2 s on 4 vCPUs (AMD EPYC).", "phonopy, phonon dispersion from given force constants (26 atoms): 2 s on 4 vCPUs (AMD EPYC).", "Together these used 8.6 vCPU-hours."]}}